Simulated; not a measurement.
{"formula": "Pb2Ti3O8", "space_group": "C2/m", "property": "point defect", "of": {"defect": "interstitial O"}, "method": {"name": "r²SCAN+rVV10 supercell at one k-point, searched from several starting structures in PBEsol, corrected for its size, and set against HSE06's band edges", "program": "VASP 6.6.1, with our DFT code for the band edges and the permittivity, and pydefect 0.10.1 for the correction", "known_error": "This sort of defect wasn't checked systematically, but donors' levels deeper than 0.1 eV were 0.4 eV from measured ones on average, and anion vacancies' 0.6 eV; formation energies were 0.5 eV off for Schottky and Frenkel pairs, nearly all in halides, and a like calculation of neutral oxygen vacancies was 0.8 eV off."}, "notes": ["Charges from +2 to −2 were calculated, in a supercell of 65 atoms whose images lie 9.7 Å apart. There, at one mean-value k-point, away from Γ, VASP relaxed 16 defect structures with PBEsol, and then, with r²SCAN+rVV10, the best at each charge that the defect held. A relaxation stops, often at its first step in the second functional, once it is predicted to gain under 4 meV more in the first or 8 meV in the second, and that gain is counted. One that runs out of steps may have up to 50 meV left. The size correction (after Kumagai and Oba) uses a static permittivity of 27 to 83 by axis.", "Only its likeliest places were calculated, so a lower one may have been missed. Only the nearest neighbours are listed, so longer bonds may be left out. In such a compound of Pb and Ti, HSE06's gap may be too wide as well as too narrow, and the levels' depths err with it. The edges' error also passes into the formation energies of charged states, and of those with a shallow or localised carrier.", "The remaining notes are on the crystal's structure and ground state.", "The gap in r²SCAN+rVV10 is typically 20 to 30% too narrow, by our tests."], "caution": "Some of these results are doubtful; see the notes after them.", "structure": {"cell": {"a": 12.214, "b": 5.999, "c": 5.133, "beta": 109.71}, "sites": [["Pb", "4i", 0.2933, 0, 0.8368], ["Ti", "2a", 0, 0, 0], ["Ti", "4h", 0, 0.2591, 0.5], ["O", "4i", 0.0874, 0, 0.3974], ["O", "4i", 0.4022, 0, 0.5365], ["O", "8j", 0.0905, 0.2273, 0.8908]], "relaxed_in": "r²SCAN+rVV10", "starting_structure": "a calculated one, made by putting other elements into a structure from the Materials Project or the Crystallography Open Database and relaxing it with the learned potential PET-OMat"}, "values": {"host_band_gap_eV": 2.81, "stable_charges": [0, -2], "further_charges_may_be_stable": true, "transition_levels": [{"charges": "0/-2", "above_valence_band_eV": 0.82, "below_conduction_band_eV": 2.0}], "formation_energy_with_fermi_level_at_valence_band_top_eV": {"0": 2.07, "-2": 3.71}, "formation_energy_with_fermi_level_in_mid_gap_eV": 0.9, "growth_for_these_energies": {"favours_the_defect": "most", "chemical_potentials_from_elements_at_0_K_eV": {"O": -1.1}, "in_equilibrium_with": ["the phases into which the crystal would decompose, in its place", "O₂ gas at 1000 K and 1 bar"]}, "opposite_growth": {"chemical_potentials_from_elements_at_0_K_eV": {"O": -2.85}, "in_equilibrium_with": ["the phases into which the crystal would decompose, in its place", "elemental Pb", "solid PbTiO₃ from the Materials Project", "solid PbTi₃O₇ from the Materials Project"], "adds_to_formation_energy_eV": 1.75}}, "ground_state": {"method": "r²SCAN+rVV10", "program": "our DFT code", "energy_above_hull_meV_per_atom": 39, "magnetic_order": "none"}, "notes_on_the_results": {"notes": ["Aligned by the mean electrostatic potential, HSE06's valence-band top lies 0.37 eV below r²SCAN+rVV10's, and its conduction-band bottom 0.57 eV above r²SCAN+rVV10's, whose gap is 1.87 eV with the supercell's settings. These values leave out spin–orbit coupling, which narrows the ground state's gap by 0.06 eV. Unless it is said below, a deep level stays put while those edges move, so its depth changes by that edge's shift.", "The level (0/−2) takes more than one electron at once (negative U), and there the charge −1 lies 0.21 eV higher with its hole self-trapped (and its self-interaction taken out).", "At a charge of −2, it has 1 Ti at 1.95 Å, 1 Pb at 2.28 Å and 1 O at 2.35 Å, and one O atom has moved 0.8 Å away from it. At a charge of 0, it has 1 O at 1.47 Å. At a charge of +2, it has 1 O at 1.46 Å, and one O atom has moved 0.8 Å off its site.", "These energies put the crystal 39 meV per atom above its competing phases of other formulas, so it is taken as level with them, which narrows the chemical potentials' range or fixes them. From its element at 0 K, whatever else that would form, it costs 1.10 eV less.", "The following capture's numbers are only for information, and aren't settled, since one of its two states is never stable. At a charge of −1 the defect can capture an electron from the conduction-band bottom, which frees 2.21 eV. The atoms then move, by 4.2 amu^½ Å in mass-weighted distance, and give 0.81 eV to phonons, so the emission peaks at 1.40 eV. Of that relaxation, 0.32 eV is the correction for the cell's size, mostly for the ions' polarisation beyond it. The motion and its forces are only those within the cell. By the forces that set off that motion, the phonons' mean energy is 55 meV, and so the Huang–Rhys factor is 15. That makes the band 0.50 eV wide at half its height in the cold, and 0.56 eV at 300 K. The two states' parabolas cross 0.61 eV up, which is the classical barrier to capture without light. Any error in HSE06's gap passes into these energies. This capture is at the level (−1/−2), 0.61 eV above the valence-band top and 2.21 eV below the conduction-band bottom. That isn't among the levels above, since the state at a charge of −1 misses being stable by 0.21 eV where it comes nearest. In that state the hole traps itself. 36% of its orbital is on one O, with 18% on one Pb and 21% in all on two more O, up to 4.5 Å away. The first O's bond to Ti, of 1.95 Å, lengthens by 0.04 Å, and its 3 bonds to Pb, of 2.28 to 2.57 Å, change by between −0.05 and +0.24 Å. Farther out, one O at 2.35 Å moves most, by 0.27 Å.", "At a charge of +2, but for the move of the valence-band top to HSE06's, holes are bound hardly more deeply than in the perfect crystal, if at all, and may lie on the host. So that charge isn't counted. Whether a charge more positive than 0 is stable isn't known, since that turns on an energy that this method can't give.", "These numbers aren't settled, and are only for information. With the Fermi level at the valence-band top, the formation energy came out at 1.46 eV at a charge of +2 and 2.00 eV at +1. Counted from the valence-band top, the runs put the level (+2/0) at 0.31 eV.", "With the Fermi level at the valence-band top, the formation energy is 3.10 eV at a charge of −1. By these runs that charge is never stable.", "O₂ is taken as no richer than at 1000 K and 1 bar, and all else is at 0 K. With the Fermi level less than 0.96 eV below the conduction-band bottom its energy is below zero, so it would form until it had pushed the Fermi level back."]}, "run_times": {"this_property": ["Our DFT code, r²SCAN single point, 2 runs (13 atoms): 8 s (60 k-points) and 14 s (240 k-points) on 4 vCPUs (Intel Xeon 6975P-C).", "Our DFT code, r²SCAN single point with band energies, 3 runs (13 atoms): from 10 s (60 k-points, bands at 10 k-points) to 32 s (60 k-points, bands at 116 k-points) on 4 vCPUs, summing to 56 s.", "Our DFT code, HSE06 single point (13 atoms, 60 k-points): 39 s on 16 vCPUs (AMD EPYC).", "Our DFT code, r²SCAN DFPT Γ-point phonons, permittivity and Born charges with their ground state (13 atoms, 84 k-points, further k-points of its own for the field's response): 1.9 min on 4 vCPUs (Intel Xeon Platinum 8488C).", "pydefect, finite-size charge corrections, 22 runs: 2 to 5 s each on 4 vCPUs (AMD EPYC), summing to 54 s.", "Its runs, timed or not, include those on the perfect crystal, and any on an element, but not those behind its hull of competing phases."]}}